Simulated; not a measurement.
{"formula": "SrAsS3", "space_group": "P2_1/c", "property": "Bader charges", "method": {"name": "r²SCAN+rVV10, with Bader's analysis of the density", "program": "our DFT code", "known_error": "In our tests on over 100 crystals, our DFT code's and VASP's mean charges of an element differed by 0.01 e in the median, and by about 0.3 e at most, in perchlorates, where our DFT code's match a calculation with all the electrons."}, "notes": ["Sites are numbered by element in the order of the structure's list, and are given only where an element's atoms differ by 0.05 e or more.", "A Bader charge is not an oxidation state: in a salt it's usually smaller, and in an alloy it also counts how the atoms share the space.", "Our own script averages the atoms' charges, and gives any maximum of the density on a bond between two like atoms of a non-metal or metalloid to those atoms.", "The remaining notes are on the crystal's structure and ground state.", "The gap in r²SCAN+rVV10 is typically 20 to 30% too narrow, by our tests."], "values": {"mean_charges_e": {"Sr": 1.58, "As": 0.92, "S": -0.83}, "charges_of_unlike_sites_e": {"S1": -0.87, "S2": -0.83, "S3": -0.8}, "mean_basin_volumes_Å3": {"Sr": 19.1, "As": 15.0, "S": 30.2}}, "structure": {"cell": {"a": 6.844, "b": 7.701, "c": 11.459, "beta": 124.43}, "sites": [["Sr", "4e", 0.2102, 0.1172, 0.2512], ["As", "4e", 0.1433, 0.613, 0.0718], ["S", "4e", 0.0883, 0.1897, 0.9371], ["S", "4e", 0.2886, 0.6976, 0.9565], ["S", "4e", 0.3896, 0.0047, 0.7731]], "relaxed_in": "r²SCAN+rVV10", "starting_structure": "a calculated one from the Open Quantum Materials Database"}, "ground_state": {"method": "r²SCAN+rVV10", "program": "our DFT code", "energy_above_hull_meV_per_atom": 0, "magnetic_order": "none"}, "run_times": {"this_property": ["Our DFT code, r²SCAN+rVV10 single point with Bader charges (20 atoms, 80 k-points): 15 s on 16 vCPUs (AMD EPYC)."]}}